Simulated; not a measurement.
{"formula": "BiMg2VO6", "space_group": "Pnma", "property": "relaxed structure and ground state", "method": {"name": "PBEsol", "program": "dft", "in_general": "The crystal is relaxed with density functional theory in a plane-wave PAW code, using PBEsol, a GGA functional, with spin. DFT starts from a learned potential's guess (PET-MAD or PET-OMat) where that lies near the starting structure, and from the starting structure too where the guess goes far. A few collinear magnetic orders are tried wherever a moment survives, and the relaxation keeps the starting symmetry unless such an order lowers it. All this is at 0 K, for perfectly ordered crystals, without zero-point energy, spin–orbit coupling, a Hubbard U or long-range dispersion forces.", "caveats": ["Spin–orbit coupling, which is left out, may narrow this gap. In our tests on 266 insulators with bismuth, pooled over methods from PBE and r²SCAN to hybrids and G₀W₀, it took 0.45 eV off the gap in the median, and up to 1.7."]}, "values": {"volume_Å3_per_atom": 13.15, "density_g_per_cm3": 5.11, "formation_energy_eV_per_atom": -2.325, "band_gap_eV": 3.26, "least_direct_gap_eV": 3.27, "magnetic_order": "none"}, "structure": {"cell": {"a": 12.177, "b": 5.451, "c": 7.926}, "sites": [["Bi", "4c", 0.093, 0.25, 0.0155], ["Mg", "4c", 0.4048, 0.25, 0.1861], ["Mg", "4c", 0.4165, 0.25, 0.7988], ["V", "4c", 0.1982, 0.25, 0.4741], ["O", "4c", 0.253, 0.25, 0.2784], ["O", "4c", 0.298, 0.25, 0.6221], ["O", "8d", 0.0088, 0.5033, 0.8291], ["O", "8d", 0.1173, 0.509, 0.4913]], "relaxed_in": "PBEsol", "starting_structure": "a calculated one from the Materials Project", "before_relaxation": {"space_group": "Pnma", "cell": {"a": 12.492, "b": 5.525, "c": 8.015}, "sites": [["Bi", "4c", 0.0907, 0.25, 0.0127], ["Mg", "4c", 0.4052, 0.25, 0.1878], ["Mg", "4c", 0.4153, 0.25, 0.8012], ["V", "4c", 0.1984, 0.25, 0.4813], ["O", "4c", 0.2592, 0.25, 0.2892], ["O", "4c", 0.2935, 0.25, 0.6366], ["O", "8d", 0.0074, 0.5021, 0.8287], ["O", "8d", 0.1173, 0.5103, 0.4934]]}}, "notes_on_the_results": {"notes": ["Relaxed BiMg₂VO₆: space group Pnma, 40 atoms in the primitive cell, 13.15 Å³ per atom, 5.11 g/cm³", "Neighbours: Bi has 5 O (2 at 2.21, 2 at 2.27 and 1 at 2.85 Å) [2 more O at 3.15 Å]. Mg1 and Mg2 have 5 O at 1.99 to 2.06 Å [MgO₅ square pyramid]. V has 4 O (2 at 1.69 and 2 at 1.73 Å) [VO₄ tetrahedron]. O1 has 1 V at 1.69 Å, 1 Mg at 1.99 Å and 1 Bi at 2.85 Å. O2 has 1 V at 1.69 Å and 1 Mg at 2.01 Å. O3 has 2 Mg at 2.05 Å and 2 Bi at 2.21 and 2.27 Å. O4 has 1 V at 1.73 Å and 2 Mg at 2.04 and 2.06 Å. The shortest Mg–Mg distance is 3.07 Å, Bi–Mg 3.29 Å, Mg–V 3.36 Å, Bi–Bi 3.55 Å and Bi–V 3.74 Å.", "Formation energy: −2.325 eV per atom, from rhombohedral Bi (space group R-3m), hcp Mg (space group P6_3/mmc), bcc V (space group Im-3m) and O₂ molecules.", "Magnetism: no moments survive from a start with parallel spins.", "Band gap (PBEsol): 3.26 eV, indirect, from a point near k = (0, 0.17, 0.5) to a point near k = (0, 0, 0.48). At their nearest, the two edges' k-points lie 0.19 Å⁻¹ apart. The least direct gap is 3.27 eV, at a point near k = (0, 0, 0.48). Spin–orbit coupling, which is left out, may narrow this gap. In our tests on 266 insulators with bismuth, pooled over methods from PBE and r²SCAN to hybrids and G₀W₀, it took 0.45 eV off the gap in the median, and up to 1.7. Here k is in the reciprocal axes of the conventional cell."]}, "run_times": {"this_calculation": ["The learned potential PET-OMat, first guess at the structure, which DFT may not use (40 atoms): 9 s on 4 vCPUs (AMD EPYC).", "PBEsol single point (40 atoms, 24 k-points, spin-polarised): 36 s on 4 vCPUs (AMD EPYC).", "PBEsol single point (40 atoms, 105 k-points): 16 s on 16 vCPUs (Intel Xeon).", "PBEsol relaxation (40 atoms, 24 k-points, 6 steps): 14 s on 16 vCPUs (Intel Xeon).", "PBEsol single point with band energies, 2 runs (40 atoms, 24 k-points): 14 s (bands at 60 k-points) and 17 s (bands at 43 k-points) on 16 vCPUs (AMD EPYC).", "PBEsol single point with band energies (40 atoms, 24 k-points, bands at 12 k-points): 18 s on 4 vCPUs (AMD EPYC).", "Together these used 20 vCPU-minutes."]}}